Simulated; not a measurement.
{"formula": "Y8PSe3S4", "space_group": "R-3m", "property": "relaxed structure and formation energy", "method": {"name": "r²SCAN", "program": "dft", "known_error": "On compounds other than oxides and halides in our tests, it missed measured formation enthalpies by 0.06 eV per atom and volumes by 1.6% on average. Its competing phases and elements may have used any of our builds. Put on one zero, their energies agreed within 0.13 meV per atom in nine of ten, but about one magnetic run in fifty ended in another state."}, "notes": ["A learned potential took the relaxation's first steps, and DFT finished it. No distortion of lower symmetry was looked for, except any that an order of spins or orbitals brings, so the crystal may be unstable against one.", "The hull is built from a list of measured and predicted phases of these elements, in the same method. Most of those were relaxed by a learned potential and then loosely by DFT, which in a few left the potential's cell as it was.", "In our tests the cohesive energies of 22 transition metals missed by 0.4 eV per atom on average, and a compound carries its elements' errors in proportion.", "The states at the Fermi level are averaged over about 0.1 eV.", "A label such as Y1 counts that element's sites, in the structure's order.", "The formation energy is relative to hcp Y (ferromagnetic in r²SCAN, unlike the real metal; the moments lower that metal by about 40 meV per Y atom), black P (measured enthalpies usually start from red P or else from white P, which lies higher), trigonal Se and orthorhombic S₈.", "Our list of phases has no other structure of this formula, so none was compared."], "values": {"formation_energy_eV_per_atom": -2.152, "energy_above_hull_meV_per_atom": 10, "cohesive_energy_eV_per_atom": 5.64, "band_gap_eV": 0.0, "states_at_fermi_level_per_eV_per_atom": 0.42, "unenhanced_sommerfeld_coefficient_mJ_per_K2_per_mol_of_atoms": 1.0, "density_g_per_cm3": 5.13, "volume_Å3_per_atom": 22.41, "magnetic_order": "none", "dimensions_of_bonding": 3, "is_polar": false, "nearest_neighbours_Å": {"Y–S": 2.73, "Y–P": 2.76, "Y–Se": 2.9}, "neighbours": {"Y1": "3 S at 2.73 Å and 3 Se at 2.91 Å [YS₃Se₃ octahedron, angles 86 to 94°]", "Y2": "3 S (2 at 2.74 and 1 at 2.88 Å), 1 P at 2.76 Å and 2 Se at 2.90 Å [YS₃PSe₂ octahedron, angles 87 to 93°]", "P": "6 Y at 2.76 Å", "Se": "6 Y (4 at 2.90 and 2 at 2.91 Å)", "S1": "6 Y at 2.88 Å", "S2": "6 Y (2 at 2.73 and 4 at 2.74 Å)"}, "shortest_distances_of_other_pairs_Å": {"Y–Y": 3.74}, "lowest_mixture_of_other_formulas": [{"formula": "Y6PSe3S2", "space_group": "C2/m", "share_of_atoms": 0.625, "formation_energy_eV_per_atom": -2.128, "structure_is_from": "Alexandria"}, {"formula": "Y4SeS3", "space_group": "P6_3/mmc", "share_of_atoms": 0.25, "formation_energy_eV_per_atom": -2.21, "structure_is_from": "Alexandria"}, {"formula": "Y6PS5", "space_group": "C2/m", "share_of_atoms": 0.125, "formation_energy_eV_per_atom": -2.235, "structure_is_from": "Alexandria"}], "energy_above_that_mixture_meV_per_atom": 10}, "structure": {"cell": {"a": 7.979, "c": 19.509}, "sites": [["Y", "6c", 0, 0, 0.242], ["Y", "18h", 0.1583, 0.8417, 0.0864], ["P", "3a", 0, 0, 0], ["Se", "9e", 0.5, 0, 0], ["S", "3b", 0, 0, 0.5], ["S", "9d", 0.5, 0, 0.5]], "relaxed_in": "r²SCAN", "before_relaxation": {"source": "a calculated one from the Alexandria database", "space_group": "R-3m", "cell": {"a": 7.997, "c": 19.602}, "sites": [["Y", "6c", 0, 0, 0.2411], ["Y", "18h", 0.1582, 0.8418, 0.087], ["P", "3a", 0, 0, 0], ["Se", "9e", 0.5, 0, 0], ["S", "3b", 0, 0, 0.5], ["S", "9d", 0.5, 0, 0.5]]}}, "notes_on_the_results": {"notes": ["Through its 3 Se and 3 S, Y1 shares edges with 12 Y, and corners with 6 Y (Y–S/Se–Y 180°). Through its 1 P, 2 Se and 3 S, Y2 shares edges with 12 Y, and corners with 6 Y (Y–S/P/Se–Y 180°).", "No lower state came from starting with parallel spins."]}, "run_times": {"relaxation_and_ground_state": ["The learned potential PET-MAD, first guess at the structure, which DFT may not use (16 atoms): 15 s on 4 vCPUs (AMD EPYC).", "r²SCAN single point, 4 runs (16 atoms): from 9 s (98 k-points, light settings) to 19 s (3×3×3 k-mesh, spin-polarised) on 4 vCPUs (AMD EPYC), summing to 60 s.", "r²SCAN single point (16 atoms, 676 k-points): 16 s on 16 vCPUs (AMD EPYC).", "r²SCAN relaxation (16 atoms, 5×5×5 k-mesh, 5 steps): 11 s on 16 vCPUs (AMD EPYC).", "r²SCAN single point with band energies (16 atoms, 5×5×5 k-mesh, bands at 91 k-points): 16 s on 16 vCPUs (AMD EPYC).", "Together these used 16 vCPU-minutes."]}}